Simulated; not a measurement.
{"series": "Sn on Mg's site in MgO, at each charge, as a scatterer of heat", "what_changes": "the charge", "about": "These values are gathered from the members' own records, and the series may have further members that aren't given here. A pair of members is compared in the methods that have both. The methods disagree on it if two put it in opposite orders, each by more than any stated margin, and it's otherwise too close to tell if one is within that margin. Signs are counted likewise. A percentage is null where the mean size is within the margin. Agreement between methods doesn't show that they're right.", "quantities": [{"quantity": "the thermal resistivity that 1e20 defects per cm³ add at 300 K, in m K/kW", "methods_and_checks": ["Each value is from VASP's force constants in that method, our T-matrix for one defect, and phono3py's Boltzmann equation, with our own sum over the three lowest branches. HSE06 and PBEsol take part of their force constants from r²SCAN, so the three aren't independent. Scattering by free carriers is left out, and for dopants that give them the measured added resistivity is typically four times r²SCAN's. For other impurities r²SCAN's is typically off by a factor of 1.6, either way. Both missed our pass mark of 1.5. Defects nearly always lower the conductivity, so the tally of signs says little here."], "members": [{"member": "a charge of +2", "r²SCAN": 8.18, "HSE06": 8.36, "PBEsol": 8.68}, {"member": "a charge of 0", "r²SCAN": 10.3, "HSE06": 10.5, "PBEsol": 10.2}], "agreement": {"all methods": {"on_each_member's_sign": {"agree": 2, "disagree": 0}, "on_each_pair's_order": {"agree": 1, "disagree": 0}}, "HSE06 against r²SCAN": {"on_each_member's_sign": {"agree": 2, "disagree": 0}, "on_each_pair's_order": {"agree": 1, "disagree": 0}, "mean_difference": 0.19, "mean_absolute_difference_as_percent_of_the_mean_size": 2.1, "mean_absolute_difference_in_changes_between_members_as_percent_of_their_mean_size": 0.9}, "PBEsol against r²SCAN": {"on_each_member's_sign": {"agree": 2, "disagree": 0}, "on_each_pair's_order": {"agree": 1, "disagree": 0}, "mean_difference": 0.2, "mean_absolute_difference_as_percent_of_the_mean_size": 3.2, "mean_absolute_difference_in_changes_between_members_as_percent_of_their_mean_size": 28.3}}}, {"quantity": "the fall in the conductivity, as a mean over directions, at 300 K with 1e20 defects per cm³, in per cent", "methods_and_checks": ["Each value is from VASP's force constants in that method, our T-matrix for one defect, and phono3py's Boltzmann equation, with our own sum over the three lowest branches. HSE06 and PBEsol take part of their force constants from r²SCAN, so the three aren't independent. Scattering by free carriers is left out, and for dopants that give them the measured added resistivity is typically four times r²SCAN's. For other impurities r²SCAN's is typically off by a factor of 1.6, either way. Both missed our pass mark of 1.5. Defects nearly always lower the conductivity, so the tally of signs says little here."], "members": [{"member": "a charge of +2", "r²SCAN": 29.2, "HSE06": 30.0, "PBEsol": 30.5}, {"member": "a charge of 0", "r²SCAN": 34.2, "HSE06": 35.0, "PBEsol": 34.1}], "agreement": {"margin": 1.0, "all methods": {"on_each_member's_sign": {"agree": 2, "disagree": 0}, "on_each_pair's_order": {"agree": 1, "disagree": 0}}, "HSE06 against r²SCAN": {"on_each_member's_sign": {"agree": 2, "disagree": 0}, "on_each_pair's_order": {"agree": 1, "disagree": 0}, "mean_difference": 0.8, "mean_absolute_difference_as_percent_of_the_mean_size": 2.5, "mean_absolute_difference_in_changes_between_members_as_percent_of_their_mean_size": 0.0}, "PBEsol against r²SCAN": {"on_each_member's_sign": {"agree": 2, "disagree": 0}, "on_each_pair's_order": {"agree": 1, "disagree": 0}, "mean_difference": 0.6, "mean_absolute_difference_as_percent_of_the_mean_size": 2.2, "mean_absolute_difference_in_changes_between_members_as_percent_of_their_mean_size": 28.0}}}, {"quantity": "the guest's mean stiffness against being moved alone, as a change in per cent from that of the atom that it replaces", "methods_and_checks": ["Each value is from VASP's force constants in that method, our T-matrix for one defect, and phono3py's Boltzmann equation, with our own sum over the three lowest branches. HSE06 and PBEsol take part of their force constants from r²SCAN, so the three aren't independent. Scattering by free carriers is left out, and for dopants that give them the measured added resistivity is typically four times r²SCAN's. For other impurities r²SCAN's is typically off by a factor of 1.6, either way. Both missed our pass mark of 1.5."], "members": [{"member": "a charge of +2", "r²SCAN": 161.0, "HSE06": 159.0, "PBEsol": 150.0}, {"member": "a charge of 0", "r²SCAN": 11.0, "HSE06": 11.0, "PBEsol": 13.0}], "agreement": {"margin": 2.0, "all methods": {"on_each_member's_sign": {"agree": 2, "disagree": 0}, "on_each_pair's_order": {"agree": 1, "disagree": 0}}, "HSE06 against r²SCAN": {"on_each_member's_sign": {"agree": 2, "disagree": 0}, "on_each_pair's_order": {"agree": 1, "disagree": 0}, "mean_difference": -1.0, "mean_absolute_difference_as_percent_of_the_mean_size": 1.2, "mean_absolute_difference_in_changes_between_members_as_percent_of_their_mean_size": 1.3}, "PBEsol against r²SCAN": {"on_each_member's_sign": {"agree": 2, "disagree": 0}, "on_each_pair's_order": {"agree": 1, "disagree": 0}, "mean_difference": -4.5, "mean_absolute_difference_as_percent_of_the_mean_size": 7.6, "mean_absolute_difference_in_changes_between_members_as_percent_of_their_mean_size": 8.7}}}]}